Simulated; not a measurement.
{"property": "core-level binding energies and their shifts (XPS)", "surface": "bare Ir(111)", "species": "Ti(OMe)4 (tetramethoxotitanium), adsorbed whole. Its Ti is bonded to 1 Ir of the surface; 3 of its O are each bonded to 1 Ir of the surface.", "structure_from": "r²SCAN+rVV10 in our DFT code relaxed it, after a search with a learned potential. It's the lowest structure found in which the adsorbate stays whole, and its reactions, which may lead lower, weren't searched for. In that functional it lies at -2.59 eV from the clean slab and the free adsorbate.", "series": ["Core levels after adsorption of compounds of Ti on bare Ir(111), changing the ligands", "Core levels after adsorption of Ti(OMe)4 on the close-packed faces of bare metals, changing the metal"], "slab": "The slab was cut from the bulk crystal, with 4 atomic layers. The lowest 2 are held at the bulk's places. Here its cell has 64 Ir, Ti, 4 C, 4 O and 12 H in all, on 1.02 nm², which makes 0.98 of the added species per nm².", "definition": "A binding energy is the energy that takes one electron out of that atom's core shell, with the other electrons relaxed and the nuclei held, as in the main line of an X-ray photoelectron spectrum (XPS). It counts from the Fermi level. For a shift from a gas, the clean face's work function is added. A shift is this line less the other, so that a positive one is a higher binding energy. Its initial-state part is the change in the depth of the shell's Kohn–Sham level without a hole, and its final-state part is the rest, which is negative where the hole is better screened. Satellites, multiplets and vibrations are left out.", "method": "Plane-wave PAW DFT in VASP 6.6.1, in r²SCAN, RPBE and PBEsol, all on that one structure, with a cutoff of 450 eV, real-space projectors, Gaussian smearing of 0.15 eV, a shifted 3×3 mesh, and the Coulomb kernel cut off across the vacuum. The PAW files are Ir, Ti_sv, C, O and H. Each energy is the difference of two self-consistent total energies, with and without the hole (ΔSCF). The hole is spherical and has no spin, and the rest of the core is frozen. The runs have no spin. The electron goes to the Fermi level. Our own classical correction, for a charge and its mirror image with the calculated dipole, takes out the repulsion of the hole's periodic images. Charges are Bader's, from critic2, and count the hole's own. They're only a rough guide to a shift, since a hole makes its atom's basin swell, and the border between two atoms of one element moves easily. So a species' gain of Bader electrons overstates what the hole draws from the slab, most of all where its atom is bonded to the surface. A bond here is a distance within about 0.4 Å of the sum of two covalent radii.", "scale": "The calculation gives only differences, so each functional is made to match one measured line of each element, which no shift depends on: Ti 2p3/2 at 453.8 eV from the Fermi level in titanium (as given by the X-Ray Data Booklet); O 1s at 539.9 eV in H2O gas (as given by Ozaki et al., 2016); C 1s at 290.84 eV in CH4 gas (as given by Wang and Chong, 2025); Ir 4f7/2 at 60.8 eV from the Fermi level in iridium (as given by the X-Ray Data Booklet).", "known_errors": "Our lab check was on faces of metals, clean and with atoms or small molecules. r²SCAN missed 19 measured shifts of the substrate's own top atoms by 0.07 eV on average, or 20% of their mean size (RPBE by 0.06 eV and PBEsol by 0.06 eV), and by 0.1 at most, and had the right sign in 15 of the 15 of 0.2 eV or more. It missed 34 binding energies by 0.20 eV on average, or 0.05% (RPBE by 0.26 eV and PBEsol by 0.27 eV), and by 0.7 at most. In a change of those from one species or surface to another it missed by 0.29 eV, or 23% of the changes' mean size. That met our own marks. It had no case like this one, with such a species on this sort of substrate, so these values' errors may be larger. A transition metal's own line in a compound is less sure: r²SCAN missed 6 measured shifts of Ti, Cr, Fe and Co between gases by 0.45 eV on average, or 18% (HSE06 by 0.30 eV). The scale of Ti is set in a metallic crystal, and carries over to other materials less well. On such scales r²SCAN's binding energies of gases were off from measurements by -0.1 to +0.1 eV for Sn, -1.2 to -0.3 eV for Ti, -1.1 to -0.3 eV for Cr, +0.3 to +0.4 eV for Fe and +0.2 to +0.9 eV for Co (at most 0.3%), and no other element was tested. A distance between such a line and another element's has that error too, and shifts between like compounds should be surer. On the molecules by which we chose the PAW files, r²SCAN's shifts differed on average from those of all-electron PySCF, whose whole core relaxes, by 0.09 eV for Ti (3%; 3 molecules; 0.10 eV in the final-state part alone), 0.03 eV for O (2%; 8 molecules; 0.05 eV in the final-state part alone) and 0.05 eV for C (1%; 10 molecules; 0.03 eV in the final-state part alone). No all-electron calculation has tested the frozen core of Ir. In tests on Al, Cu or Ru, a line moved by 0.02 eV on average and 0.07 at most with the holes twice as far apart, at the same coverage (6 holes, in PBEsol); by 0.01 eV on average and 0.02 at most with a finer k-mesh (6 holes, in PBEsol); by 0.04 eV on average and 0.14 at most with a cutoff of 600 eV and exact projectors (6 holes, in r²SCAN). At the top of a tall species the holes' distance moved one by 0.11 eV. No thicker slab of a metal was tested. No shift of a surface species from a free molecule was checked against measurements, and such a one also has the error of the face's vacuum level. The lines are for this coverage, and include the field of the species in the other cells. In three PBEsol tests outside metals, a quarter of the coverage moved a line by 0.14 to 0.37 eV, or 14 to 27% of the species' change to the vacuum level. A line also depends on its structure: bonds 0.02 Å shorter moved one molecule's Hf 4f by 0.22 eV.", "substrate": {"about": "Its own lines are of a hole in a supercell of 64 atoms of the bulk crystal, at the slab's calculated lattice. The scales' crystals have lattices of their own, so even a pure metal's line can differ a little from the one that sets its scale.", "binding_energy_eV": {"Ir 4f7/2": {"r²SCAN": 60.81, "RPBE": 60.81, "PBEsol": 60.81}}, "clean_face's_work_function_eV": {"r²SCAN": 5.56, "RPBE": 5.35, "PBEsol": 5.64}, "work_function_with_the_species_in_r²SCAN_eV": 4.2}, "lines": [{"line": "Ti 2p3/2", "atom": "Ti1", "which_is": "Ti in Ti(OMe)4, bonded to 4 O, and to Ir of the surface", "atoms_like_it_with_itself": 1, "bond_lengths_ang": {"O": [1.8, 1.95, 2.02, 2.03], "surface Ir": [2.43]}, "height_over_the_clean_face's_outermost_heavy_atom_ang": 2.2, "doubt": "So cases with and without spin compare poorly.", "binding_energy_eV": {"RPBE": 455.4, "PBEsol": 455.35}, "shifts": [{"from": "free Ti(OMe)4's Ti bonded to 4 O", "eV": {"RPBE": -1.62, "PBEsol": -1.32}, "initial-state_part_in_r²SCAN_eV": 1.6, "final-state_part_in_r²SCAN_eV": -3.18}], "in_r²SCAN": {"bader_charge_without_and_with_the_hole_e": [2.03, 1.7], "species'_gain_of_bader_electrons_with_the_hole": 1.07, "correction_for_the_hole's_images_already_included_eV": 0.0}}, {"line": "O 1s", "atom": "O2", "which_is": "O in Ti(OMe)4, bonded to C and Ti, and to Ir of the surface", "atoms_like_it_with_itself": 3, "bond_lengths_ang": {"C": [1.42], "Ti": [2.03], "surface Ir": [2.09]}, "height_over_the_clean_face's_outermost_heavy_atom_ang": 2.1, "binding_energy_eV": {"r²SCAN": 530.88, "RPBE": 530.92, "PBEsol": 531.08}, "shifts": [{"from": "free Ti(OMe)4's O bonded to C and Ti", "eV": {"r²SCAN": -0.46, "RPBE": -0.5, "PBEsol": -0.28}, "initial-state_part_in_r²SCAN_eV": 2.1, "final-state_part_in_r²SCAN_eV": -2.56}], "in_r²SCAN": {"bader_charge_without_and_with_the_hole_e": [-1.11, -0.72], "species'_gain_of_bader_electrons_with_the_hole": 0.59, "range_of_the_like_atoms'_initial-state_shifts_from_this_one_eV": [0.0, 0.33], "correction_for_the_hole's_images_already_included_eV": -0.02}}, {"line": "C 1s", "atom": "C3", "which_is": "C in Ti(OMe)4, bonded to 3 H and O", "atoms_like_it_with_itself": 4, "bond_lengths_ang": {"H": [1.09, 1.1, 1.1], "O": [1.41]}, "height_over_the_clean_face's_outermost_heavy_atom_ang": 3.9, "binding_energy_eV": {"r²SCAN": 285.95, "RPBE": 285.97, "PBEsol": 285.87}, "shifts": [{"from": "free Ti(OMe)4's C bonded to 3 H and O", "eV": {"r²SCAN": -0.44, "RPBE": -0.51, "PBEsol": -0.38}, "initial-state_part_in_r²SCAN_eV": 1.27, "final-state_part_in_r²SCAN_eV": -1.71}], "in_r²SCAN": {"bader_charge_without_and_with_the_hole_e": [0.47, -0.56], "species'_gain_of_bader_electrons_with_the_hole": 0.55, "range_of_the_like_atoms'_initial-state_shifts_from_this_one_eV": [-0.02, 0.25], "correction_for_the_hole's_images_already_included_eV": -0.14}}, {"line": "O 1s", "atom": "O4", "which_is": "O in Ti(OMe)4, bonded to C and Ti", "atoms_like_it_with_itself": 1, "bond_lengths_ang": {"C": [1.41], "Ti": [1.8]}, "height_over_the_clean_face's_outermost_heavy_atom_ang": 3.6, "binding_energy_eV": {"r²SCAN": 530.85, "RPBE": 530.87, "PBEsol": 530.99}, "shifts": [{"from": "free Ti(OMe)4's O bonded to C and Ti", "eV": {"r²SCAN": -0.48, "RPBE": -0.55, "PBEsol": -0.37}, "initial-state_part_in_r²SCAN_eV": 1.56, "final-state_part_in_r²SCAN_eV": -2.04}], "in_r²SCAN": {"bader_charge_without_and_with_the_hole_e": [-1.13, -0.69], "species'_gain_of_bader_electrons_with_the_hole": 0.65, "correction_for_the_hole's_images_already_included_eV": -0.08}}, {"line": "Ir 4f7/2", "atom": "Ir5", "which_is": "surface Ir bonded to 9 Ir, and to O of the species", "atoms_like_it_with_itself": 3, "bond_lengths_ang": {"Ir": "2.70 to 2.78", "species O": [2.13]}, "height_over_the_clean_face's_outermost_heavy_atom_ang": 0.1, "binding_energy_eV": {"r²SCAN": 60.7, "RPBE": 60.69, "PBEsol": 60.7}, "shifts": [{"from": "the substrate's own line", "eV": {"r²SCAN": -0.11, "RPBE": -0.12, "PBEsol": -0.1}, "initial-state_part_in_r²SCAN_eV": -0.14, "final-state_part_in_r²SCAN_eV": 0.03}], "in_r²SCAN": {"bader_charge_without_and_with_the_hole_e": [0.17, 0.0], "range_of_the_like_atoms'_initial-state_shifts_from_this_one_eV": [-0.04, 0.04], "correction_for_the_hole's_images_already_included_eV": 0.0}}, {"line": "Ir 4f7/2", "atom": "Ir6", "which_is": "surface Ir bonded to 9 Ir, and to Ti of the species", "atoms_like_it_with_itself": 1, "bond_lengths_ang": {"Ir": "2.64 to 2.88", "species Ti": [2.43]}, "height_over_the_clean_face's_outermost_heavy_atom_ang": 0.0, "binding_energy_eV": {"r²SCAN": 60.41, "RPBE": 60.41, "PBEsol": 60.41}, "shifts": [{"from": "the substrate's own line", "eV": {"r²SCAN": -0.39, "RPBE": -0.4, "PBEsol": -0.4}, "initial-state_part_in_r²SCAN_eV": -0.57, "final-state_part_in_r²SCAN_eV": 0.18}], "in_r²SCAN": {"bader_charge_without_and_with_the_hole_e": [-0.37, -0.49], "correction_for_the_hole's_images_already_included_eV": 0.0}}], "agreement_of_the_functionals": {"shifts_whose_sign_they_agree_on": 6, "shifts_whose_sign_they_disagree_on": 0, "their_mean_span": "0.14 eV, or 25% of the shifts' mean size"}, "clean_face's_top_atoms'_binding_energies_in_r²SCAN_eV": ["Ir bonded to 9 Ir, 0.0 Å deep: 60.34", "Ir bonded to 12 Ir, 2.2 Å deep: 60.96"], "structure": {"about": "In Å, with z along the outward normal. The atoms with lines are numbered, and the rest of the species and the slab's nearest atoms follow.", "cell_ang": [[10.844, 0.0, 0.0], [-5.422, 9.391, 0.0], [0.0, 0.0, 22.0]], "atoms": ["Ti1 0.00 0.00 0.00", "O2 -1.85 -0.83 -0.09", "C3 0.65 -2.37 1.69", "O4 0.52 -1.00 1.40", "Ir5 1.84 1.51 -2.13", "Ir6 0.51 -0.88 -2.21", "C -0.79 2.85 0.69", "O -1.01 1.66 -0.04", "H -0.77 2.60 1.76", "H 0.16 3.32 0.41", "H -1.61 3.56 0.49", "H 1.52 -2.79 1.17", "H -0.24 -2.92 1.36", "H 0.78 -2.51 2.77", "C -2.90 -0.54 0.82", "H -3.71 -1.26 0.68", "H -3.29 0.47 0.66", "H -2.50 -0.63 1.84", "C 2.75 1.11 0.79", "O 1.60 1.23 -0.04", "H 3.34 0.23 0.51", "H 2.42 1.01 1.83", "H 3.37 2.00 0.68", "Ir -2.24 -0.84 -2.14", "Ir -0.94 1.62 -2.16", "Ir 1.81 -3.17 -2.23", "Ir 1.82 -0.03 -4.39", "Ir 0.46 -2.40 -4.43", "Ir -0.88 -0.04 -4.36", "Ir 3.20 -0.85 -2.24", "Ir 4.54 1.53 -2.23", "Ir -0.88 -3.20 -2.24", "Ir 3.15 2.29 -4.37", "Ir 3.17 3.88 -2.23", "Ir 0.46 2.29 -4.36", "Ir 0.48 3.92 -2.24", "Ir -2.27 3.91 -2.25", "Ir 7.20 1.55 -2.24", "Ir 5.88 -0.83 -2.23", "Ir 1.81 6.22 -2.23"]}, "run_times": ["the ground state of a slab in VASP, in PBEsol and then RPBE and then r²SCAN (85 atoms): 4,107 s on 16 vCPUs (Intel Xeon).", "a core hole of a slab in VASP, in PBEsol and then RPBE and then r²SCAN, 6 runs (85 atoms): 2,454 to 3,067 s each on 16 vCPUs (AMD EPYC)."]}